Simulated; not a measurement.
{"material": "amorphous SiO₂/largely crystalline HfO₂ with an oxide layer of 50% Eu and 50% Rb", "family": "dipole layers between amorphous silica and largely crystalline hafnia", "design": {"dopant": "Eu", "codopant": "Rb", "share": 50}, "added_cations_1e14_per_cm2": {"Eu": 3.63, "Rb": 3.63}, "method": "Learned potentials made this structure. NEP89 quenched the two films, and PET-MAD relaxed them, and then, with every mass set to 25 u, melted the middle of the stack at 5000 K, held it at 3200 K for 4.5 ps, cooled it to 1400 K in 9 ps and then to 100 K, and relaxed it. r²SCAN in VASP at 420 eV (PAW, Γ point, dipole correction) then relaxed it for up to 12 steps, towards 0.12 eV/Å. Atoms tagged 0 stayed where the potentials put them, and those tagged 2 moved as one body. A threshold shift is the vacuum step of a blank, which is the same stack with a layer of HfO₂, less this stack's. The learned potential is poor for open 4f shells, so it melted Y in place of Eu, and only the DFT relaxation tells the two apart. There Eu is trivalent, with its 4f electrons held in the core, so their levels are left out of the gap. Our DFT code has no PAW file of Eu, Gd or Yb with 4f in the core, so VASP calculated these cells. The undoped ones are our DFT code's.", "check_against_measurements": "This method missed its check: for six elements, differences between mean shifts were 0.32 V off, where 0.25 was allowed and predicting no change gives 0.44. That supports a large change's direction, and not its size. The other quantities are unchecked. No measured shift was compared for Eu. No measured shift was compared for Rb.", "limits": "There is no silicon channel, gate metal or fixed charge, and the layer was put at the interface by hand. The potentials have no explicit long-range electrostatics. PET-MAD's energies favour large dipoles more than r²SCAN's do, so it probably exaggerates differences between layers. The slab's free faces can set its gap. The melt's height is fixed by an assumed volume for each oxide, which the added thickness mostly repeats.", "note": "This is one small glass. Its step scatters from glass to glass by 0.6 to 1.2 V, depending on the layer, so only the mean of many is a prediction. A state's shares are of its weight inside VASP's PAW spheres, and another division would give other shares.", "zero_of_the_shifts": "The blank only adds HfO₂ to HfO₂, which should shift nothing, yet its vacuum step lies 0.26 ± 0.05 V from that of the stack with no layer, for an unknown cause. So the zero of these shifts is unsure by about that much, and those from the blank were mostly more negative than the measured ones.", "threshold_shift_of_all_cells_V": {"mean": -1.35, "standard_error": 0.097, "cells": 124, "mean_from_the_stack_with_no_layer": -1.085}, "r2SCAN": {"vacuum_step_hafnia_less_silica_eV": -0.635, "slab_gap_eV": 4.009, "highest_filled_state_shares": {"O": 0.96, "Si": 0.02, "Hf": 0.0, "Eu": 0.01, "Rb": 0.01}, "lowest_empty_state_shares": {"O": 0.16, "Si": 0.0, "Hf": 0.79, "Eu": 0.05, "Rb": 0.01}, "threshold_shift_V": -0.139, "largest_force_left_eV_per_angstrom": 0.08, "dopants": {"Eu": {"effective_coordination_number": 4.89, "oxygen_bond_angstrom": 2.289, "share_of_its_oxygens_on_Si": 0.36, "share_of_its_oxygens_on_Hf": 0.5}, "Rb": {"effective_coordination_number": 6.36, "oxygen_bond_angstrom": 3.063, "share_of_its_oxygens_on_Si": 0.54, "share_of_its_oxygens_on_Hf": 0.38}}, "Si_O_Si_bridges": 45, "oxygens_on_one_Si": 6, "O_O_bonds": 0}, "structure_from_the_learned_potentials": {"cell_angstrom": [10.5, 10.5, 29.0], "elements": "O O O O O O Si O O O O Si O Si O O O O O O Si Si O O O Si O O Si Si O O Si O O O Si Si O O O Si O Si O Si O O O O O Si Si Si O O Si Si O Si O Si O Si O O O Si O O O Si O O O Hf O O O Hf Hf Hf O O O Hf Hf O O O O O O O O O O O Hf O O Hf O Hf O Hf O O Hf Hf O O Hf O O Hf Hf Hf O O O O O Hf Hf Hf O O O O O O Hf O O O Hf Hf O O Hf Hf O O O Eu O O O O Eu Rb O O Eu Rb Eu O Rb Rb", "tags": "1000110101101101010001000110101111010011010010111001100011011011001000101211222212112122121222211111122121122121211221122221211112122112111222121111111111111111", "positions_angstrom": [[10.41, 5.018, 12.457], [0.661, 9.747, 8.014], [6.392, 0.08, 5.749], [7.056, 6.276, 7.638], [9.403, 2.148, 11.888], [6.586, 4.499, 9.6], [3.548, 4.322, 8.26], [0.925, 7.452, 12.791], [1.014, 5.761, 5.391], [2.46, 9.499, 12.896], [7.672, 10.086, 10.723], [2.032, 4.522, 5.69], [3.224, 7.202, 11.473], [7.424, 8.93, 9.555], [0.21, 8.219, 5.896], [6.908, 3.296, 11.957], [8.786, 9.761, 6.738], [3.614, 5.498, 9.356], [6.623, 9.384, 8.163], [3.448, 2.837, 8.908], [7.683, 5.137, 8.569], [6.525, 9.364, 11.76], [4.848, 4.446, 7.291], [6.923, 8.059, 5.813], [3.56, 4.6, 5.038], [9.859, 6.8, 9.225], [4.872, 4.989, 11.577], [0.083, 6.417, 7.802], [1.498, 10.223, 9.347], [8.781, 2.547, 7.763], [8.826, 2.059, 9.308], [2.285, 4.746, 11.437], [2.076, 8.338, 11.911], [7.21, 8.419, 12.909], [0.452, 0.403, 5.635], [0.288, 3.605, 10.229], [10.4, 6.648, 6.192], [6.131, 1.59, 6.316], [0.534, 6.371, 10.277], [8.391, 3.552, 14.114], [1.228, 3.154, 5.241], [0.71, 4.93, 11.064], [7.602, 1.926, 6.875], [0.953, 1.858, 6.202], [1.597, 9.022, 10.431], [5.069, 4.354, 5.684], [8.766, 5.692, 9.596], [6.238, 8.254, 10.492], [7.308, 5.908, 11.788], [2.431, 1.623, 6.811], [10.278, 2.245, 7.256], [10.044, 2.158, 10.392], [6.442, 4.671, 11.225], [3.51, 1.493, 8.003], [5.62, 2.829, 5.364], [5.017, 1.381, 7.469], [8.08, 2.534, 12.868], [7.409, 6.816, 13.124], [8.871, 6.285, 5.706], [3.529, 5.692, 10.972], [0.693, 0.991, 10.085], [7.275, 6.494, 6.047], [8.964, 6.85, 13.624], [10.483, 6.296, 13.484], [2.263, 4.556, 7.302], [8.531, 4.134, 7.631], [8.911, 8.172, 9.269], [10.399, 9.663, 6.568], [6.222, 5.468, 5.292], [3.064, 0.186, 8.812], [0.384, 5.793, 14.959], [7.186, 9.444, 6.628], [4.063, 0.397, 16.347], [4.131, 10.185, 23.95], [2.359, 1.465, 18.245], [9.346, 8.07, 19.815], [9.367, 2.539, 21.948], [7.627, 7.745, 23.904], [7.633, 10.188, 23.953], [5.878, 3.786, 23.532], [5.904, 2.526, 19.887], [7.63, 1.128, 22.427], [7.689, 6.627, 20.263], [0.625, 9.172, 20.128], [4.128, 2.492, 23.9], [0.619, 0.064, 18.674], [4.133, 6.373, 22.427], [9.38, 0.009, 22.139], [2.357, 6.649, 18.255], [4.127, 4.936, 23.958], [2.286, 9.415, 18.191], [2.373, 2.532, 21.947], [0.633, 4.932, 23.962], [9.375, 7.786, 21.947], [5.882, 0.01, 22.135], [7.675, 1.389, 20.282], [9.416, 1.379, 18.28], [4.131, 9.116, 19.961], [2.419, 2.742, 19.803], [9.488, 6.633, 18.331], [0.652, 3.893, 20.182], [5.882, 9.038, 23.525], [5.876, 2.536, 21.944], [4.027, 5.392, 18.387], [7.628, 4.937, 23.962], [9.39, 2.714, 19.754], [7.515, 3.815, 19.582], [0.623, 2.49, 23.903], [9.377, 3.787, 23.537], [5.873, 7.952, 19.744], [5.882, 5.257, 22.143], [4.095, 1.363, 20.256], [7.63, 6.376, 22.432], [4.097, 6.605, 20.233], [1.132, 2.672, 15.509], [2.384, 9.035, 23.525], [0.634, 6.37, 22.43], [7.613, 0.081, 18.22], [4.94, 2.522, 14.746], [2.389, 7.782, 21.94], [7.622, 2.494, 23.905], [4.137, 7.743, 23.898], [9.381, 5.26, 22.15], [2.418, 8.047, 19.807], [4.13, 1.124, 22.425], [0.7, 5.349, 18.786], [0.667, 6.645, 20.323], [5.803, 9.248, 18.118], [0.645, 1.383, 20.257], [0.638, 7.741, 23.897], [7.397, 0.063, 16.296], [2.382, 5.254, 22.14], [9.381, 9.039, 23.53], [5.878, 1.375, 18.295], [9.502, 9.385, 18.149], [0.631, 10.182, 23.956], [7.827, 5.408, 18.432], [4.162, 0.021, 18.321], [4.334, 3.843, 19.645], [2.378, 0.006, 22.136], [0.629, 1.122, 22.43], [2.379, 3.786, 23.533], [2.268, 4.117, 18.208], [5.883, 7.785, 21.94], [5.937, 6.362, 18.329], [3.135, 2.56, 16.242], [6.401, 6.271, 14.236], [5.466, 10.248, 12.531], [9.701, 4.108, 18.11], [7.609, 9.13, 19.837], [5.883, 0.57, 14.723], [3.502, 1.542, 11.904], [7.621, 1.169, 13.526], [7.716, 4.827, 16.559], [6.159, 4.334, 15.158], [10.379, 0.168, 13.839], [9.914, 3.93, 15.688], [4.456, 4.558, 16.629], [8.092, 7.886, 16.053], [2.823, 8.045, 15.387]]}, "structure_after_r2SCAN": {"cell_angstrom": [10.5, 10.5, 29.0], "elements": "O O O O O O Si O O O O Si O Si O O O O O O Si Si O O O Si O O Si Si O O Si O O O Si Si O O O Si O Si O Si O O O O O Si Si Si O O Si Si O Si O Si O Si O O O Si O O O Si O O O Hf O O O Hf Hf Hf O O O Hf Hf O O O O O O O O O O O Hf O O Hf O Hf O Hf O O Hf Hf O O Hf O O Hf Hf Hf O O O O O Hf Hf Hf O O O O O O Hf O O O Hf Hf O O Hf Hf O O O Eu O O O O Eu Rb O O Eu Rb Eu O Rb Rb", "tags": "1000110101101101010001000110101111010011010010111001100011011011001000101211222212112122121222211111122121122121211221122221211112122112111222121111111111111111", "positions_angstrom": [[10.501, 4.968, 12.399], [0.661, 9.747, 8.014], [6.392, 0.08, 5.749], [7.056, 6.276, 7.638], [9.585, 2.164, 11.798], [6.599, 4.49, 9.594], [3.548, 4.322, 8.26], [1.049, 7.414, 12.702], [1.014, 5.761, 5.391], [2.548, 9.494, 12.836], [7.703, 10.094, 10.623], [2.032, 4.522, 5.69], [3.338, 7.206, 11.429], [7.468, 8.9, 9.506], [0.21, 8.219, 5.896], [7.041, 3.313, 11.933], [8.786, 9.761, 6.738], [3.672, 5.501, 9.344], [6.623, 9.384, 8.163], [3.448, 2.837, 8.908], [7.683, 5.137, 8.569], [6.618, 9.348, 11.688], [4.848, 4.446, 7.291], [6.923, 8.059, 5.813], [3.56, 4.6, 5.038], [9.884, 6.783, 9.224], [4.95, 4.977, 11.587], [0.083, 6.417, 7.802], [1.532, 10.199, 9.324], [8.781, 2.547, 7.763], [8.864, 2.068, 9.303], [2.365, 4.75, 11.412], [2.176, 8.332, 11.852], [7.406, 8.474, 12.834], [0.452, 0.403, 5.635], [0.401, 3.615, 10.107], [10.4, 6.648, 6.192], [6.131, 1.59, 6.316], [0.578, 6.355, 10.247], [8.598, 3.341, 14.012], [1.228, 3.154, 5.241], [0.798, 4.908, 11.002], [7.602, 1.926, 6.875], [0.953, 1.858, 6.202], [1.636, 8.987, 10.389], [5.069, 4.354, 5.684], [8.781, 5.685, 9.589], [6.336, 8.186, 10.47], [7.385, 5.918, 11.766], [2.431, 1.623, 6.811], [10.278, 2.245, 7.256], [10.157, 2.17, 10.296], [6.518, 4.675, 11.217], [3.51, 1.493, 8.003], [5.62, 2.829, 5.364], [5.017, 1.381, 7.469], [8.232, 2.432, 12.716], [7.558, 6.868, 13.066], [8.871, 6.285, 5.706], [3.617, 5.687, 10.958], [0.76, 0.986, 10.022], [7.275, 6.494, 6.047], [9.124, 6.853, 13.528], [10.628, 6.262, 13.406], [2.263, 4.556, 7.302], [8.531, 4.134, 7.631], [8.949, 8.158, 9.228], [10.399, 9.663, 6.568], [6.222, 5.468, 5.292], [3.064, 0.186, 8.812], [0.574, 5.751, 14.858], [7.186, 9.444, 6.628], [4.467, 0.176, 16.168], [4.658, 9.99, 23.65], [2.824, 1.275, 18.02], [9.875, 7.88, 19.536], [9.894, 2.343, 21.648], [8.154, 7.55, 23.604], [8.16, 9.992, 23.652], [6.405, 3.591, 23.232], [6.419, 2.337, 19.603], [8.157, 0.932, 22.127], [8.208, 6.442, 19.994], [1.141, 8.982, 19.874], [4.656, 2.297, 23.599], [1.139, -0.129, 18.434], [4.66, 6.177, 22.126], [9.907, -0.187, 21.838], [2.851, 6.463, 17.998], [4.655, 4.74, 23.658], [2.801, 9.232, 17.965], [2.9, 2.337, 21.647], [1.16, 4.736, 23.662], [9.902, 7.591, 21.647], [6.409, -0.186, 21.835], [8.19, 1.181, 19.979], [9.946, 1.205, 18.008], [4.648, 8.91, 19.7], [2.917, 2.56, 19.541], [9.988, 6.441, 18.076], [1.152, 3.705, 19.907], [6.41, 8.842, 23.224], [6.403, 2.34, 21.644], [4.517, 5.224, 18.152], [8.155, 4.741, 23.662], [9.902, 2.521, 19.487], [8.021, 3.61, 19.342], [1.15, 2.294, 23.603], [9.904, 3.591, 23.237], [6.386, 7.766, 19.472], [6.409, 5.061, 21.842], [4.621, 1.164, 19.966], [8.157, 6.18, 22.132], [4.597, 6.415, 19.966], [1.542, 2.548, 15.221], [2.911, 8.839, 23.225], [1.161, 6.174, 22.13], [8.15, -0.082, 17.981], [5.291, 2.35, 14.559], [2.916, 7.586, 21.64], [8.15, 2.298, 23.605], [4.664, 7.547, 23.598], [9.908, 5.064, 21.85], [2.924, 7.855, 19.539], [4.657, 0.928, 22.125], [1.194, 5.168, 18.521], [1.187, 6.461, 20.038], [6.31, 9.077, 17.86], [1.151, 1.2, 19.991], [1.166, 7.545, 23.596], [7.967, -0.086, 16.061], [2.909, 5.059, 21.84], [9.908, 8.843, 23.23], [6.393, 1.198, 18.005], [10.036, 9.205, 17.898], [1.158, 9.986, 23.655], [8.326, 5.214, 18.224], [4.678, -0.167, 18.118], [4.855, 3.631, 19.338], [2.905, -0.189, 21.836], [1.156, 0.926, 22.129], [2.906, 3.59, 23.232], [2.761, 3.934, 17.977], [6.41, 7.589, 21.64], [6.431, 6.177, 18.103], [3.532, 2.422, 16.04], [6.576, 6.359, 14.214], [5.493, 10.141, 12.45], [10.162, 3.936, 17.891], [8.13, 8.919, 19.528], [6.199, 0.34, 14.614], [3.574, 1.539, 12.028], [7.776, 1.003, 13.193], [8.098, 4.662, 16.371], [6.502, 4.234, 14.911], [10.304, -0.166, 13.714], [10.253, 3.74, 15.482], [4.84, 4.456, 16.378], [8.388, 7.685, 16.012], [3.189, 7.984, 15.224]]}, "run_times": ["melt and quench of 2 cells with the learned potential PET-MAD, 64 runs (160 atoms): 1,997 to 6,272 s each on 4 vCPUs (AMD EPYC, Intel Xeon).", "r²SCAN relaxation in VASP, 124 runs (160 atoms): 859 to 5,820 s each on 16 vCPUs (AMD EPYC, Intel Xeon).", "HSE06 single point in VASP, 4 runs (160 atoms): 1,174 to 1,704 s each on 16 vCPUs (AMD EPYC).", "r²SCAN relaxation in VASP, with no result as it passed its time limit: 24,004 s on 16 vCPUs (AMD EPYC)."]}